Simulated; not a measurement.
{"material": "amorphous HfO₂ on monolayer MoS₂", "family": "amorphous insulators on monolayer channels", "design": {"channel": "MoS2", "host": "Hf", "guest": null, "share": 0.2, "nitrogen": 0}, "what": "one periodic stack of amorphous HfO₂ and monolayer MoS₂, with two interfaces", "formula": "Hf37Mo12H8O78S24", "method": "A stack is periodic, with one perfect trigonal prismatic sheet of 12 formula units between the two faces of a film of the insulator. The film was melted and quenched alone by the learned potential PET-MAD, with every mass set to 25 u, and four hydrogens on each face, which extra anions balance (two H₂O in an oxide). Restraints kept it within 21 Å, the anions apart, and each hydrogen on an anion near its face. That potential, with D3's dispersion, laid the sheet on the film and set the stack's height. Then r²SCAN+rVV10 relaxed its atoms for up to about eight steps at Γ, and r²SCAN at one other k-point lined up the sheet and the film's middle by the potentials at their atoms. The insulator's edges are medians over 6 cells of the glass alone, which PET-MAD quenched and r²SCAN relaxed. They are from PBE0 with 1/ε∞ of exact exchange, in one snapshot of PET-MAD's zero-point and 300 K vibrations. The sheet is cut from the 2H crystal, as r²SCAN+rVV10 relaxes that. Its edges are the free sheet's in HSE06, each moved as spin–orbit coupling moves r²SCAN's. The code is our DFT code, but for the crystal, the spin–orbit shifts and the glass's ε∞, which are VASP's.", "check_against_measurements": {"summary": "This method failed its check, against 20 barriers for holes by photoemission on MoS₂ and WS₂ of one or more layers. A change of insulator was 1.31 eV off (root mean square), where 0.5 was allowed and predicting no change gives 1.28. The values were 1.0 eV off, and the worst, one each of TiO₂ and ZnO, 2.5 eV. Three changes of channel on silica were 0.95 eV off, against 0.57. Six conduction edges by internal photoemission were from 0.4 eV too low to 1.4 eV too high. These figures are from before hydrogen was tethered to the anions in the melt. The channel's gap, which the barrier for electrons subtracts, is unchecked, as are the density, the permittivity and the bonds.", "properties": {}}, "caveats": ["The barriers rest on the dipoles of the film's faces, which the potential and the assumed amount of hydrogen set, and the standard errors leave that out. The potential feels no long-range field, and nothing keeps a film unpolarised. So a stack's barriers are for the film's middle, between faces whose own can differ by 2 eV. An insulator that is grown on a sheet may meet it quite differently, and its screening of the sheet's gap isn't included.", "A stack has a gap if r²SCAN gives it over 0.3 eV at its one k-point. The others are averaged in, and the mean is unsound if they are the majority.", "By our own rule, a cell is partly crystallised if its cations' strongest Bragg peak is over half a perfect crystal's. Glassy ones have 0.15 to 0.4 of it, and some lie between.", "The hybrid's gaps of these glasses can miss those of real films by about 2 eV either way. Silica's is 9.9 eV against a measured 8.9 (Afanas'ev and Stesmans, 2000).", "The quick quench leaves defects in some films, such as molecules of water, or silicon with under four anions."], "against_photoemission": "In this design's estimate for four sheets, against channels of more than one layer, the barrier for holes is 0.36 eV above the median of 2 series of measurements (whose values span 0.2 eV).", "this_stack": {"electron_barrier_ev": 3.033, "hole_barrier_ev": 1.11, "r2scan_gap_at_one_k_point_ev": 2.044}, "mean_of_all_stacks": {"electron_barrier_ev": 2.431, "hole_barrier_ev": 1.713, "percent_with_a_gap": 100.0}, "partly_crystallised": false, "strongest_bragg_peak_of_the_cations": 0.232, "closest_pair_across_without_hydrogen": {"atoms": "S–O", "angstrom": 2.93}, "hydrogens_on_no_anion": 0, "quench_ps": 13.8, "structure_from_learned_potential": {"lattice_angstrom": [[11.0, 0.0, 0.0], [-5.5, 9.526, 0.0], [0.0, 0.0, 22.723]], "sites_fractional": [["Mo", 0.1811, 0.6602, 0.0704], ["S", 0.847, 0.3267, 0.0007], ["S", 0.8463, 0.328, 0.1381], ["Mo", 0.3476, 0.9954, 0.0699], ["S", 0.0158, 0.6613, 0.0007], ["S", 0.0132, 0.6605, 0.1365], ["Mo", 0.1808, 0.1614, 0.0691], ["S", 0.8471, 0.8274, 0.0001], ["S", 0.8457, 0.8267, 0.1373], ["Mo", 0.3475, 0.4939, 0.0692], ["S", 0.0138, 0.1618, 0.0009], ["S", 0.0136, 0.1602, 0.1376], ["Mo", 0.5144, 0.8259, 0.0693], ["S", 0.1781, 0.4928, 0.0029], ["S", 0.1803, 0.493, 0.1385], ["Mo", 0.514, 0.3282, 0.0682], ["S", 0.1812, 0.9945, 0.0009], ["S", 0.1796, 0.9946, 0.138], ["Mo", 0.6803, 0.6604, 0.0683], ["S", 0.3466, 0.3276, 0.0002], ["S", 0.3489, 0.3287, 0.1368], ["Mo", 0.8478, 0.9935, 0.0687], ["S", 0.5132, 0.6608, 0.0001], ["S", 0.5149, 0.6596, 0.1373], ["Mo", 0.6798, 0.1622, 0.0694], ["S", 0.3462, 0.8267, 0.0021], ["S", 0.3525, 0.8296, 0.138], ["Mo", 0.8465, 0.4932, 0.0686], ["S", 0.5127, 0.1601, 0.0006], ["S", 0.5135, 0.1638, 0.1375], ["Mo", 0.0132, 0.8278, 0.0689], ["S", 0.6807, 0.4943, 0.9998], ["S", 0.6806, 0.4947, 0.1368], ["Mo", 0.0121, 0.3264, 0.07], ["S", 0.6786, 0.9945, 0.0017], ["S", 0.6825, 0.9945, 0.1364], ["Hf", 0.4826, 0.415, 0.3212], ["O", 0.1068, 0.115, 0.5201], ["O", 0.6293, 0.9433, 0.7541], ["Hf", 0.973, 0.817, 0.7802], ["O", 0.2982, 0.7229, 0.3408], ["Hf", 0.2483, 0.2624, 0.4675], ["Hf", 0.531, 0.5505, 0.5632], ["O", 0.8997, 0.9566, 0.5919], ["O", 0.184, 0.0202, 0.3072], ["O", 0.2897, 0.2686, 0.2683], ["O", 0.2374, 0.5588, 0.8744], ["Hf", 0.9147, 0.0825, 0.4041], ["O", 0.4433, 0.709, 0.8021], ["Hf", 0.3042, 0.008, 0.7117], ["O", 0.7948, 0.1928, 0.388], ["O", 0.9015, 0.9168, 0.4501], ["O", 0.0709, 0.2347, 0.6526], ["O", 0.4918, 0.2375, 0.3067], ["O", 0.6196, 0.7212, 0.3919], ["O", 0.6653, 0.4947, 0.3869], ["O", 0.3597, 0.6639, 0.4376], ["O", 0.0855, 0.7194, 0.8003], ["Hf", 0.759, 0.7053, 0.4452], ["O", 0.2707, 0.3134, 0.7486], ["O", 0.5744, 0.2187, 0.525], ["O", 0.4276, 0.449, 0.8526], ["Hf", 0.6183, 0.1757, 0.6079], ["Hf", 0.3262, 0.0993, 0.3718], ["O", 0.5914, 0.8181, 0.6425], ["O", 0.3675, 0.5025, 0.3142], ["O", 0.5504, 0.1831, 0.4109], ["O", 0.6009, 0.0114, 0.5478], ["O", 0.6549, 0.7454, 0.5205], ["Hf", 0.9936, 0.8596, 0.6377], ["O", 0.9538, 0.1878, 0.7557], ["O", 0.2041, 0.7996, 0.2508], ["O", 0.826, 0.9859, 0.3305], ["O", 0.6395, 0.5812, 0.278], ["Hf", 0.9935, 0.1754, 0.5685], ["O", 0.6245, 0.5724, 0.6396], ["O", 0.1305, 0.3822, 0.5559], ["Hf", 0.3211, 0.4953, 0.7985], ["O", 0.5692, 0.3168, 0.6442], ["O", 0.8073, 0.3969, 0.5949], ["O", 0.1152, 0.1481, 0.3982], ["O", 0.947, 0.717, 0.4746], ["O", 0.6824, 0.1791, 0.6961], ["Hf", 0.265, 0.8235, 0.5916], ["O", 0.3466, 0.8618, 0.7507], ["O", 0.9136, 0.6808, 0.7084], ["O", 0.416, 0.0072, 0.6343], ["O", 0.3629, 0.3904, 0.6198], ["O", 0.7816, 0.3695, 0.3124], ["Hf", 0.2769, 0.743, 0.8286], ["O", 0.7611, 0.976, 0.8773], ["Hf", 0.2195, 0.5691, 0.5053], ["Hf", 0.6974, 0.908, 0.5751], ["O", 0.5722, 0.9572, 0.4296], ["Hf", 0.8994, 0.2636, 0.6901], ["O", 0.8646, 0.756, 0.3532], ["Hf", 0.3703, 0.8449, 0.4208], ["O", 0.7875, 0.375, 0.4641], ["O", 0.6949, 0.5381, 0.5077], ["O", 0.1488, 0.8118, 0.6692], ["O", 0.1329, 0.8939, 0.5628], ["O", 0.4342, 0.3834, 0.5084], ["O", 0.1574, 0.0012, 0.7755], ["Hf", 0.8065, 0.5664, 0.3064], ["Hf", 0.4718, 0.7788, 0.7146], ["O", 0.3976, 0.312, 0.3983], ["O", 0.2906, 0.6922, 0.6566], ["O", 0.0475, 0.5303, 0.4588], ["O", 0.6645, 0.1939, 0.8284], ["O", 0.8611, 0.8045, 0.8466], ["O", 0.3076, 0.8111, 0.5061], ["Hf", 0.2531, 0.5282, 0.369], ["O", 0.1877, 0.8819, 0.4024], ["O", 0.9315, 0.9214, 0.7139], ["O", 0.2943, 0.0955, 0.4616], ["O", 0.3769, 0.6043, 0.5656], ["Hf", 0.6756, 0.1358, 0.4733], ["Hf", 0.0786, 0.6182, 0.7153], ["O", 0.1816, 0.5591, 0.7695], ["Hf", 0.2456, 0.4819, 0.6346], ["Hf", 0.0932, 0.9292, 0.4805], ["O", 0.863, 0.1335, 0.4914], ["O", 0.6421, 0.4665, 0.7414], ["O", 0.1055, 0.6189, 0.5661], ["Hf", 0.5777, 0.3543, 0.4611], ["O", 0.4072, 0.5579, 0.7107], ["O", 0.4432, 0.1991, 0.7408], ["O", 0.8127, 0.1474, 0.6115], ["Hf", 0.4069, 0.8525, 0.2734], ["Hf", 0.7658, 0.512, 0.657], ["O", 0.1798, 0.0601, 0.6628], ["O", 0.2129, 0.4152, 0.4464], ["O", 0.4228, 0.9836, 0.3399], ["Hf", 0.0906, 0.1308, 0.7264], ["Hf", 0.6524, 0.2891, 0.7581], ["O", 0.0592, 0.3841, 0.3502], ["Hf", 0.0748, 0.8141, 0.3187], ["Hf", 0.91, 0.5472, 0.5275], ["Hf", 0.4571, 0.3869, 0.6958], ["O", 0.0595, 0.4554, 0.6659], ["Hf", 0.6932, 0.7856, 0.3155], ["Hf", 0.632, 0.1737, 0.3308], ["O", 0.8885, 0.6663, 0.5966], ["O", 0.5918, 0.0541, 0.2555], ["O", 0.4259, 0.9042, 0.8706], ["Hf", 0.6165, 0.9963, 0.8333], ["Hf", 0.9223, 0.4197, 0.3898], ["O", 0.541, 0.7892, 0.2687], ["O", 0.9383, 0.7101, 0.2532], ["O", 0.8625, 0.428, 0.7255], ["O", 0.9873, 0.6075, 0.3519], ["H", 0.1399, 0.7529, 0.2185], ["H", 0.6583, 0.0519, 0.2281], ["H", 0.2205, 0.2978, 0.2703], ["H", 0.2399, 0.1634, 0.2747], ["H", 0.8355, 0.0451, 0.9011], ["H", 0.2875, 0.5651, 0.9101], ["H", 0.8151, 0.8564, 0.8596], ["H", 0.4912, 0.4554, 0.8826]]}, "structure_after_r2scan": {"lattice_angstrom": [[11.0, 0.0, 0.0], [-5.5, 9.526, 0.0], [0.0, 0.0, 22.723]], "sites_fractional": [["Mo", 0.2155, 0.6618, 0.0714], ["S", 0.881, 0.327, 0.0015], ["S", 0.8803, 0.329, 0.1396], ["Mo", 0.3817, 0.996, 0.0707], ["S", 0.0502, 0.6622, 0.0009], ["S", 0.0461, 0.6604, 0.1369], ["Mo", 0.2151, 0.1625, 0.0699], ["S", 0.8815, 0.8296, 0.0012], ["S", 0.8819, 0.8288, 0.1391], ["Mo", 0.3825, 0.4956, 0.071], ["S", 0.0474, 0.1624, 0.0017], ["S", 0.0488, 0.1616, 0.1394], ["Mo", 0.5497, 0.8284, 0.0715], ["S", 0.2148, 0.4945, 0.0038], ["S", 0.215, 0.4946, 0.1404], ["Mo", 0.5481, 0.3291, 0.0691], ["S", 0.2158, 0.9957, 0.0012], ["S", 0.214, 0.9962, 0.1387], ["Mo", 0.7156, 0.6625, 0.07], ["S", 0.381, 0.3296, 0.001], ["S", 0.383, 0.3287, 0.1384], ["Mo", 0.8821, 0.9955, 0.0707], ["S", 0.5483, 0.6628, 0.0016], ["S", 0.55, 0.6612, 0.1396], ["Mo", 0.714, 0.1626, 0.0709], ["S", 0.3826, 0.828, 0.0033], ["S", 0.385, 0.8299, 0.1403], ["Mo", 0.881, 0.4944, 0.0694], ["S", 0.5474, 0.1607, 0.001], ["S", 0.5474, 0.165, 0.1386], ["Mo", 0.0482, 0.8292, 0.0697], ["S", 0.7153, 0.4961, 0.0006], ["S", 0.7148, 0.4948, 0.1383], ["Mo", 0.047, 0.3279, 0.0712], ["S", 0.7143, 0.9957, 0.0033], ["S", 0.7169, 0.9966, 0.1397], ["Hf", 0.4778, 0.4233, 0.3258], ["O", 0.0947, 0.1161, 0.5191], ["O", 0.6152, 0.9454, 0.7494], ["Hf", 0.9574, 0.8157, 0.7785], ["O", 0.2758, 0.717, 0.3395], ["Hf", 0.2475, 0.2652, 0.4717], ["Hf", 0.524, 0.552, 0.5645], ["O", 0.8896, 0.9571, 0.5908], ["O", 0.172, 0.0136, 0.3039], ["O", 0.2833, 0.2744, 0.2703], ["O", 0.2161, 0.5513, 0.8717], ["Hf", 0.9231, 0.1019, 0.4006], ["O", 0.4342, 0.7209, 0.8047], ["Hf", 0.2917, 0.0079, 0.7116], ["O", 0.7728, 0.1851, 0.3871], ["O", 0.8947, 0.9227, 0.4466], ["O", 0.0602, 0.2351, 0.6517], ["O", 0.4764, 0.2406, 0.3089], ["O", 0.6181, 0.7244, 0.3903], ["O", 0.6627, 0.5006, 0.3884], ["O", 0.3454, 0.6624, 0.4353], ["O", 0.0679, 0.7156, 0.798], ["Hf", 0.7519, 0.7093, 0.4469], ["O", 0.261, 0.315, 0.7503], ["O", 0.5676, 0.2182, 0.5245], ["O", 0.431, 0.4666, 0.8519], ["Hf", 0.6059, 0.1751, 0.6074], ["Hf", 0.3046, 0.1022, 0.3718], ["O", 0.5768, 0.8108, 0.6411], ["O", 0.3519, 0.5001, 0.3199], ["O", 0.5397, 0.1845, 0.4114], ["O", 0.589, 0.0083, 0.5476], ["O", 0.6471, 0.7464, 0.5203], ["Hf", 0.9826, 0.86, 0.6364], ["O", 0.9452, 0.191, 0.7552], ["O", 0.2106, 0.8107, 0.2455], ["O", 0.8295, 0.9946, 0.3308], ["O", 0.6337, 0.5827, 0.2791], ["Hf", 0.9809, 0.176, 0.5672], ["O", 0.6167, 0.5745, 0.6406], ["O", 0.1209, 0.3826, 0.556], ["Hf", 0.3142, 0.5004, 0.798], ["O", 0.5578, 0.3186, 0.6419], ["O", 0.7983, 0.3966, 0.5946], ["O", 0.1231, 0.1408, 0.398], ["O", 0.9382, 0.719, 0.4745], ["O", 0.673, 0.1827, 0.6948], ["Hf", 0.254, 0.8262, 0.5905], ["O", 0.3332, 0.8633, 0.7516], ["O", 0.9022, 0.6812, 0.707], ["O", 0.4051, 0.0067, 0.6346], ["O", 0.3537, 0.3938, 0.6219], ["O", 0.7686, 0.3655, 0.3125], ["Hf", 0.2559, 0.7404, 0.8286], ["O", 0.732, 0.962, 0.8753], ["Hf", 0.2115, 0.571, 0.505], ["Hf", 0.6859, 0.9073, 0.5758], ["O", 0.5526, 0.9519, 0.4295], ["Hf", 0.8892, 0.2641, 0.6891], ["O", 0.8671, 0.7591, 0.3473], ["Hf", 0.3524, 0.8428, 0.4197], ["O", 0.7788, 0.3755, 0.4644], ["O", 0.6872, 0.5403, 0.5088], ["O", 0.1384, 0.8128, 0.6678], ["O", 0.1219, 0.8961, 0.562], ["O", 0.429, 0.3792, 0.5133], ["O", 0.1435, 0.0002, 0.775], ["Hf", 0.8017, 0.5646, 0.3042], ["Hf", 0.458, 0.7776, 0.7137], ["O", 0.3949, 0.3189, 0.4024], ["O", 0.28, 0.693, 0.6553], ["O", 0.0402, 0.5267, 0.4564], ["O", 0.6391, 0.1749, 0.8269], ["O", 0.8407, 0.794, 0.845], ["O", 0.2957, 0.8105, 0.5052], ["Hf", 0.2289, 0.521, 0.3709], ["O", 0.1738, 0.8828, 0.4018], ["O", 0.9212, 0.923, 0.7126], ["O", 0.288, 0.0947, 0.4635], ["O", 0.3675, 0.6033, 0.5646], ["Hf", 0.6625, 0.1303, 0.4723], ["Hf", 0.0676, 0.6188, 0.7135], ["O", 0.1792, 0.566, 0.7658], ["Hf", 0.2339, 0.4817, 0.6336], ["Hf", 0.0821, 0.9328, 0.4788], ["O", 0.8579, 0.1403, 0.4883], ["O", 0.6339, 0.4643, 0.7412], ["O", 0.0962, 0.6198, 0.5652], ["Hf", 0.5714, 0.3555, 0.462], ["O", 0.4049, 0.5625, 0.7135], ["O", 0.4343, 0.1987, 0.7393], ["O", 0.8005, 0.1443, 0.6105], ["Hf", 0.4013, 0.8495, 0.2756], ["Hf", 0.7553, 0.5104, 0.6567], ["O", 0.1696, 0.0616, 0.6622], ["O", 0.2102, 0.4145, 0.4483], ["O", 0.4076, 0.9822, 0.3397], ["Hf", 0.0813, 0.1333, 0.7257], ["Hf", 0.6428, 0.2856, 0.7592], ["O", 0.0356, 0.3482, 0.361], ["Hf", 0.0737, 0.8094, 0.3166], ["Hf", 0.9009, 0.5476, 0.5277], ["Hf", 0.4491, 0.3877, 0.6969], ["O", 0.0481, 0.4562, 0.6644], ["Hf", 0.6976, 0.7918, 0.3157], ["Hf", 0.6132, 0.1717, 0.3312], ["O", 0.8789, 0.6653, 0.5959], ["O", 0.5823, 0.0513, 0.2558], ["O", 0.3958, 0.8987, 0.8733], ["Hf", 0.5825, 0.9739, 0.8306], ["Hf", 0.9038, 0.4104, 0.3907], ["O", 0.5393, 0.7909, 0.271], ["O", 0.9393, 0.6968, 0.2496], ["O", 0.854, 0.4269, 0.7265], ["O", 0.9802, 0.5981, 0.3508], ["H", 0.1426, 0.7526, 0.216], ["H", 0.6549, 0.0448, 0.2344], ["H", 0.2139, 0.3031, 0.2725], ["H", 0.2352, 0.1694, 0.2723], ["H", 0.8221, 0.0421, 0.8842], ["H", 0.262, 0.5559, 0.9085], ["H", 0.7877, 0.8382, 0.8586], ["H", 0.5036, 0.4921, 0.8805]]}, "definitions": "The barrier for holes is the channel's valence edge less the insulator's, and that for electrons is the insulator's conduction edge less the channel's. By our own rule, the glass's valence edge passes over one filled level for every 20 anions, which in oxides usually puts it 0.2 to 0.7 eV under the highest, and with nitrogen can put it further. Its conduction edge passes over up to as many empty levels that are spread over fewer than ten atoms.", "run_times": ["r²SCAN and HSE06 on the channel in our DFT code, 2 runs (3 to 12 atoms): 8 to 30 s each on 16 vCPUs (AMD EPYC, Intel Xeon).", "melt, quench and vibrations of the glass with PET-MAD, 6 runs (99 atoms): 858 to 1,550 s each on 4 vCPUs (AMD EPYC, Intel Xeon).", "r²SCAN relaxation of the glass in our DFT code, 6 runs (99 atoms): 121 to 575 s each on 16 vCPUs (AMD EPYC, Intel Xeon).", "levels of the glass in our DFT code, once with HSE06 and twice with dielectric-dependent PBE0, 6 runs (99 atoms): 457 to 883 s each on 16 vCPUs (AMD EPYC, Intel Xeon).", "melt and quench of the film with PET-MAD, 16 runs (123 atoms): 1,897 to 2,821 s each on 4 vCPUs (AMD EPYC).", "relaxation of the sheet on the film with PET-MAD and D3, 16 runs (159 atoms): 453 to 829 s each on 4 vCPUs (AMD EPYC).", "r²SCAN+rVV10 relaxation of the stack in our DFT code, 16 runs (159 atoms): 71 to 207 s each on 16 vCPUs (AMD EPYC, Intel Xeon)."]}